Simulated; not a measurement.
{"formula": "Ti5VGa6", "space_group": "Immm", "property": "magnetic moments under pressure", "method": {"name": "r²SCAN, from cells of slightly less and more volume with the shape and atoms relaxed, at 0 K", "program": "dft", "known_error": "In our tests of r²SCAN on three strongly magnetic metals, the net moment's fall with pressure was within 12% of the measured one in two of them, but three times too small in YFe₂, and in 29 crystals whose d ln m/d ln V was 1 or more, another meta-GGA found no magnetic order in half, and typically differed by a factor of two in the rest."}, "notes": ["The remaining notes are on the crystal's structure and ground state.", "r²SCAN can give a metal moments that are too large, or that the real one lacks, and can choose the wrong order."], "values": {"log_moment_slope_with_log_volume": 5.54, "hydrostatic_bulk_modulus_GPa": 123}, "structure": {"cell": {"a": 3.93, "b": 7.917, "c": 11.738}, "sites": [["Ti", "2a", 0, 0, 0], ["Ti", "4i", 0, 0, 0.3372], ["Ti", "4j", 0.5, 0, 0.1668], ["V", "2d", 0.5, 0, 0.5], ["Ga", "4h", 0, 0.2484, 0.5], ["Ga", "8l", 0, 0.2506, 0.1657]], "relaxed_in": "r²SCAN", "starting_structure": "a calculated one from the Alexandria database"}, "ground_state": {"method": "r²SCAN", "program": "dft", "energy_above_hull_meV_per_atom": 7, "magnetic_order": "antiferromagnetic"}, "notes_on_the_results": {"notes": ["With 2% less and more volume (steps of 0.02 in ln V), and the shape and atoms relaxed, in the same magnetic order, the pressure changes by +2.58 and −2.35 GPa, which is a bulk modulus of 123 GPa. Each 1% of volume changes a by 0.34%, b by 0.35% and c by 0.31%.", "The integral of the spin density's size, which is 0.30 μB per atom, changes by −11.01% when squeezed and by +11.13% when stretched, so d ln m/d ln V is 5.54."]}, "run_times": {"this_property": ["r²SCAN relaxation in a fixed cell, 6 runs (24 atoms, 270 k-points, spin-polarised): from 32 s (1 step) to 1.9 min (3 steps) on 16 vCPUs, summing to 5.2 min."]}}